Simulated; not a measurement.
{"formula": "CdMnO2Cl", "space_group": "P2_1/m", "property": "orbital make-up of the electronic states", "method": {"name": "r²SCAN+U (U = 1.7 eV on Mn), with Löwdin's projections of the states", "program": "our DFT code", "known_error": "In our tests on eleven compounds of Cr to Ni, VASP's U, which acts on other orbitals than our DFT code's, gave the d states 1 to 9 points more of the valence edge, in one made the lowest empty state another band's, and moved the d states' centre up by up to 0.4 eV and the anion's p down by up to 0.6 in the five where those were compared, while another choice of orbitals often changes a share by 10 to 60% of itself."}, "notes": ["Our DFT code projects the states on free atoms' orbitals, made orthogonal by Löwdin's method, and our own script averages over energy, so counts and shares are approximate.", "A shell's centre is the mean energy of the middle 80% of its filled states, over all its element's atoms, and its marks are the means around their 10% and 90% points. Its count includes its share of the bonds, so a formally empty shell has one too.", "What a shell has below the lowest energy that is counted, as in the 2s bands of N, O and F, is left out, so its count can be short.", "In our tests against measurement (in arXiv:1505.05245 and arXiv:2007.11150), r²SCAN put the d states of Zn and Cd 1.6 to 3.2 eV too high.", "Energies are from the valence-band top, and states are counted down to −12 eV, or −17 for Cd 4d. A shell may have gaps between its marks, so its centre is a mean and needn't be a level. Weight in a distant band can pull a mark far out, and the centre too.", "The U lowers the filled states of the shell that it acts on and raises the empty ones, so these figures depend on its size.", "The shares of the highest filled and the lowest empty state are means over any states that are degenerate with them. Those within 0.3 eV can differ, since a flatter band nearby can outweigh that state.", "The rest of the states lies in shells that aren't named, such as most elements' outer s, or in no orbital, as between the atoms. Most metals' empty p shells aren't projected on, so their neighbours' counts and shares take in part of that weight.", "The remaining notes are on the crystal's structure and ground state.", "In our tests on oxides, the gap in r²SCAN with a U missed measured ones by 0.5 eV on average, and was about as often too wide as too narrow.", "r²SCAN+U can choose the wrong magnetic order, or give one to a crystal that really has none."], "caution": "The crystal's structure or ground state is in some doubt; see the notes after the results.", "values": {"filled_shells": {"Cd 4d": {"electrons_per_atom": 9.9, "centre_eV": -6.84, "lower_mark_eV": -7.2, "upper_mark_eV": -5.6}, "Mn 3d": {"electrons_per_atom": 4.9, "centre_eV": -3.23, "lower_mark_eV": -5.4, "upper_mark_eV": -0.8}, "O 2p": {"electrons_per_atom": 5.2, "centre_eV": -2.64, "lower_mark_eV": -5.6, "upper_mark_eV": -0.6}, "Cl 3p": {"electrons_per_atom": 5.7, "centre_eV": -2.48, "lower_mark_eV": -4.2, "upper_mark_eV": -1.1}}, "shares_within_0.3_eV_of_the_valence_band_top_percent": {"O 2p": 62, "Mn 3d": 18, "Cl 3p": 13, "Cd 4d": 4, "the rest": 3}, "shares_within_0.3_eV_of_the_conduction_band_bottom_percent": {"Mn 3d": 57, "O 2p": 27, "Cl 3p": 1, "the rest": 15}, "shares_of_the_highest_filled_state_percent": {"O 2p": 72, "Mn 3d": 17, "Cd 4d": 5, "Cl 3p": 4, "the rest": 2}, "shares_of_the_lowest_empty_state_percent": {"Mn 3d": 58, "O 2p": 24, "Cl 3p": 2, "the rest": 16}}, "structure": {"cell": {"a": 6.204, "b": 3.7, "c": 7.865, "beta": 101.24}, "sites": [["Cd", "2e", 0.2343, 0.25, 0.0828], ["Mn", "2e", 1.0005, 0.25, 0.6399], ["O", "2e", 0.0548, 0.25, 0.4061], ["O", "2e", 0.9266, 0.25, 0.8559], ["Cl", "2e", 0.4182, 0.25, 0.7994]], "relaxed_in": "r²SCAN+U (U = 1.7 eV on Mn)", "starting_structure": "a calculated one from the Alexandria database"}, "ground_state": {"method": "r²SCAN+U", "program": "our DFT code", "energy_above_hull_meV_per_atom": 80, "magnetic_order": "antiferromagnetic"}, "notes_on_the_results": {"notes": ["The remaining notes are on the crystal's structure and ground state.", "The electrons with a U may settle in several states, and this is the lowest that a search found in this cell."]}, "run_times": {"this_property": ["Our DFT code, r²SCAN+U single point with density of states (20 atoms, 63 k-points, 630-point k-mesh for the density of states, spin-polarised): 1.9 min on 16 vCPUs (Intel Xeon)."]}}